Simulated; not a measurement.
{"formula": "Cs2EuCl5", "space_group": "Pnma", "property": "Mössbauer parameters", "of": {"nucleus": "151Eu"}, "method": {"name": "r²SCAN+rVV10", "program": "dft", "known_error": "In our tests its isomer shifts missed 26 measured ones by 1.3 mm/s on average, of a range of 14."}, "notes": ["The parameters are for atoms at rest. Velocities are for the γ ray of 21.54 keV. The coupling is eQVzz, for the ground level's tabulated quadrupole moment Q of +903 mb (Stone, IAEA, INDC(NDS)-0833, 2021).", "The isomer shift is against EuF₃, from the density at the nucleus by a straight line that is fitted to the measured shifts of 26 sites. It spreads the shifts of Eu(II) about half as widely again as they are measured. For Eu(III) it has held only in oxides and a fluoride. Beside Cl and Br, r²SCAN left that ion partly divalent, and its shift 4 mm/s too low. We haven't compared this nucleus's calculated couplings with measured ones.", "Spin–orbit coupling is left out, which can move the gradients at and beside Eu. In our tests it moved some heavy elements' by next to nothing, and Bi's in Bi₂Se₃ by over half.", "The gradients are those of the magnetic state, whose order, uneven filling of the orbitals or slight distortion can give a site a gradient or an asymmetry that the structure's symmetry forbids.", "The remaining notes are on the crystal's structure and ground state.", "r²SCAN puts Eu's filled 4f levels too high, which narrows the gap of a compound of divalent Eu or closes it, and its volume can be 5% too small. It also binds trivalent Eu too weakly, by about 0.6 eV for each Eu atom beyond its usual error, in our test against measurement.", "Beside the open 4f shell of trivalent Ce, Eu or Yb, the gap in r²SCAN+rVV10 usually opens at the 4f levels, and was 4 to 8 times too narrow in our tests on five oxides.", "r²SCAN+rVV10 can choose the wrong magnetic order, or give one to a crystal that really has none."], "caution": "The crystal's structure or ground state is in some doubt; see the notes after the results.", "structure": {"cell": {"a": 9.359, "b": 7.541, "c": 15.245}, "sites": [["Cs", "4c", 0.0312, 0.25, 0.2076], ["Cs", "4c", 0.3279, 0.25, 0.9187], ["Eu", "4c", 0.3134, 0.25, 0.5676], ["Cl", "4a", 0, 0, 0], ["Cl", "4c", 0.2038, 0.25, 0.4058], ["Cl", "4c", 0.4766, 0.25, 0.7083], ["Cl", "8d", 0.1538, 0.5142, 0.6222]], "relaxed_in": "r²SCAN+rVV10", "starting_structure": "a calculated one from the Materials Project"}, "values": {"sites": {"Eu": {"isomer_shift_mm_per_s": 0.6, "quadrupole_coupling_mm_per_s": null}}}, "ground_state": {"method": "r²SCAN+rVV10", "program": "dft", "energy_above_hull_meV_per_atom": 12, "magnetic_order": "ferromagnetic", "kind_of_order_is_decided_in_this_method": false}, "notes_on_the_results": {"notes": ["At Eu the calculation gives a quadrupole coupling eQVzz of −3.34 mm/s, from Vzz = −2.65 along b and η = 0.24, with Vzz in 10²¹ V/m².", "No quadrupole coupling is given as a value, since the f shell isn't half full, and this calculation can't be relied on for which of its orbitals are filled.", "No hyperfine field is given, since in our tests at Eu and Gd its contact part was 3 to 8 times the whole measured field.", "The remaining notes are on the crystal's structure and ground state.", "The crystal lies 12 meV per atom above another structure of this formula, one built by analogy with a form of Cs₂LaCl₅, in space group Pnma too but with its atoms arranged differently.", "Its Eu has a moment of about 6 μB, which marks it as trivalent, or nearly so. The real trivalent ion has no moment in its ground state, since its orbital moment, which is left out here, cancels its spin. r²SCAN+rVV10 also puts its one empty majority-spin 4f level at or just above the Fermi level, which closes any real gap or makes it far too narrow.", "The magnetic order is undecided, since the lowest states are too close to rank with confidence.", "The gap depends on the order: in r²SCAN+rVV10 and on the same k-points, another state, with opposed spins and no net moment, has a gap that is 0.06 eV wider."]}, "run_times": {"this_property": ["r²SCAN+rVV10 single point with electric field gradients (32 atoms, 36 k-points, spin-polarised): 3.7 min on 16 vCPUs (Intel Xeon)."]}}